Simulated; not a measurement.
{"film": "amorphous CaMgSi₂O₆", "guest": "Sn", "charge": "+2", "method": "Plane-wave PAW DFT in our DFT code, at Γ, in fixed periodic cells with one added atom of the guest. Many starts were proposed by a learned potential, and r²SCAN found every structure here, with a cutoff of 330 eV, coarse grids and a held total spin. Energies are single points at those structures, with a free spin and the program's search for lower electronic states, in r²SCAN, r²SCAN+rVV10 and PBEsol at 570 eV, and in HSE06 and DD-PBE0 at 510 eV. (The cutoffs are smooth, and the program's warnings quote their upper ends, 10% higher.) Another method may prefer another site, spin or path than r²SCAN's. DD-PBE0 is PBE0 with 1/ε∞ of exact exchange, here 0.38. A full shell with a wide gap was tested for a magnetic state only in r²SCAN. There is no spin–orbit coupling, and no thermal or zero-point term. A cell's highest filled and lowest empty Kohn–Sham levels are given where they lie at the guest, shifted for its images, which can put them outside the gap.", "cells": "The film is modelled by 6 periodic cells, with no surface, which were chosen from 8 for a low energy, a wide gap and few dangling bonds. First the learned potential PET-MAD-S 1.6 quenched them from the melt at a median rate of about 70 K/ps, with springs to keep hot anions from pairing. r²SCAN, in an earlier build of our DFT code, then aged each by keeping whichever of over 100 local disturbances lowered it, and r²SCAN+rVV10 relaxed it to zero stress. This record uses 2 of them.", "check_against_measurements": "This film and charge haven't been checked. In the method's main check, which it missed, singly charged ions' barriers in SiO₂ and As₂Se₃ were about a quarter too low. Six looser comparisons were from 56% too low to 31% too high, and four disputed or doubtful measurements were missed by factors of 2 to 9.", "known_errors": "Cells' barriers scatter by a median 21% of their mean. A missed chain leaves a barrier too high, and a missed site too low. Searched twice as hard from another seed, 11 barriers under 2.8 eV moved by a mean of 7% (37% at worst). Higher ones are usually too high: 11 moved by a mean of 12% (39% at worst), mostly downwards. The RPA, at r²SCAN's structures, differed from 113 full shells' barriers by a mean of 4%, and VASP's r²SCAN from 14 barriers by 1%. In cells four times as large, 9 barriers at charge +1 moved by a mean of 1.4%, and 3 other saddles weren't found again. Real films have rarer and deeper traps, and other defects, than a few small cells do.", "film_alone": {"atoms_in_a_cell": {"Ca": 11, "Mg": 11, "O": 66, "Si": 22}, "density_g_per_cm3": 2.88, "r²SCAN_permittivity_at_Γ_as_a_median_of_three_cells": {"static": 7.91, "optical": 2.63}, "gap_at_Γ_eV": {"r²SCAN": 4.8, "r²SCAN+rVV10": 4.7, "PBEsol": 4.13, "HSE06": 5.9, "DD-PBE0": 7.95}}, "definitions": "A cell's barrier is the highest top on the lowest chain of hops found that takes the guest from its lowest site to a site at least 10 Å away, and counts from the lowest site. The search, in r²SCAN, pulled the guest from the low sites in many directions, ran elastic bands between some of them, converged the saddles that mattered, and relaxed to both sides of each. The other methods were run only at the first site and r²SCAN's one or two highest tops, so they can miss their own highest. It's that atom's own barrier, with no field and no other defect. The charge is the whole cell's, and the barrier has no correction for its images. The film's strain energy is that of its atoms as they stand, with the guest taken away, over the untouched film. Its lasting change compares the last site with the first, each emptied and relaxed. Two of the film's atoms count as bonded up to 0.33 Å over their covalent radii's sum, unless both are Si, Ge, B or P and they share two or more N, O or C neighbours. A bond is listed as broken or made only if their distance also changes by over 0.5 Å, and a metal's contacts with metals, Si or Ge aren't listed.", "this_charge's_mean_energy_over_the_stablest_at_mid-gap_eV": {"r²SCAN": 0.0, "HSE06": 0.0}, "mean_barrier_eV": {"r²SCAN": 3.73, "r²SCAN+rVV10": 3.74, "PBEsol": 3.35, "HSE06": 3.65, "DD-PBE0": 3.7}, "methods_spread_percent_of_r²SCAN's": 10, "methods_agree_on_the_cells'_order": true, "rates": {"about": "log₁₀ of the rate a second of such a move, from each method's mean barrier, with an assumed prefactor of 10¹³ a second, no field, and the film and the charge unchanged. An error of 0.2 eV is 1.5 powers of ten at 400 °C.", "100 °C": {"r²SCAN": -37.4, "r²SCAN+rVV10": -37.5, "PBEsol": -32.2, "HSE06": -36.3, "DD-PBE0": -37.0, "r²SCAN's_slowest_and_fastest_cells": [-41.7, -33.1]}, "400 °C": {"r²SCAN": -14.9, "r²SCAN+rVV10": -15.0, "PBEsol": -12.1, "HSE06": -14.3, "DD-PBE0": -14.7, "r²SCAN's_slowest_and_fastest_cells": [-17.3, -12.5]}}, "by_cell": {"cell 1": {"search": "8 paths that a learned potential proposed, 185 pulls and 9 bands met 111 sites and 34 converged saddles, in 9,797 force calls, of which the last 4,924 gained little or nothing.", "barrier_eV": {"r²SCAN": 3.41, "r²SCAN+rVV10": 3.42, "PBEsol": 3.1, "HSE06": 3.28, "DD-PBE0": 3.26}, "r²SCAN": {"lowest_site": {"film's_bonds_changed": {"broken": {"Ca–O": 5, "Mg–O": 1}, "made": {"Ca–O": 5, "Mg–O": 1}}, "neighbours_Å": "O 2.18, O 2.20, O 2.25", "guest's_Bader_charge_e": 1.49, "cell's_moment_μB": 0, "highest_filled_level": {"over_the_film's_valence_edge_eV": -0.09, "share_on_the_guest": 0.32}, "film's_strain_energy_eV": 3.57, "atoms_within_3.6_Å_of_the_guest_xyz": "O 1.41 0.48 -1.59; O -1.43 -0.57 -1.58; O -1.29 1.84 -0.01; O 1.42 -2.58 -0.61; O 2.47 -1.04 1.80; O -2.06 -1.69 1.92; Si 1.79 2.02 -1.94; O 0.93 3.09 -1.15; Si -2.41 2.19 1.14; Mg 1.48 -0.69 -3.20"}, "highest_top": {"distance_from_the_lowest_site_Å": 2.3, "film's_bonds_changed_since_then": {"broken": {"Ca–O": 5, "Mg–O": 1}, "made": {"Ca–O": 2, "Mg–O": 1}}, "neighbours_Å": "O 2.08, O 2.10, O 2.56, O 2.60, Ca 3.39", "guest's_Bader_charge_e": 1.46, "cell's_moment_μB": 0, "highest_filled_level": {"over_the_film's_valence_edge_eV": 0.18, "share_on_the_guest": 0.34}, "lowest_empty_level": {"over_the_film's_valence_edge_eV": 2.8, "share_on_the_guest": 0.47}, "film's_strain_energy_eV": 3.99, "atoms_within_3.6_Å_of_the_guest_xyz": "O -0.83 1.19 -1.50; O -0.52 -2.03 -0.02; O 0.37 -0.50 2.49; O 2.40 -0.61 0.80; O 1.48 1.68 1.47; Si 1.78 0.19 2.13; O 2.27 -1.16 -1.86; Mg -0.85 0.06 -3.05; Mg -0.36 -2.62 1.82; Si -0.41 2.76 -1.61; O -0.96 -1.86 -2.56; Si -0.74 -2.94 -1.38; Ca -3.18 0.45 1.08; Si 3.06 -1.44 -0.49; O 1.15 3.01 -1.25"}, "hops": [{"top_eV": 3.41, "neighbours_at_the_top_Å": "O 2.08, O 2.10, O 2.56, O 2.60, Ca 3.39", "next_site_eV": 2.29, "neighbours_there_Å": "O 2.22, O 2.23, O 2.27, O 2.45, Mg 2.75", "guest_moves_Å": 3.5, "film's_largest_move_Å": 3.6, "lesser_sites_passed": 2}, {"top_eV": 2.98, "neighbours_at_the_top_Å": "O 2.15, O 2.20, O 2.20, O 2.52", "next_site_eV": 1.56, "neighbours_there_Å": "O 2.02, O 2.23, O 2.24", "guest_moves_Å": 2.1, "film's_largest_move_Å": 1.6, "lesser_sites_passed": 1}, {"top_eV": 3.09, "neighbours_at_the_top_Å": "O 2.12, O 2.28, O 2.28, O 2.62", "next_site_eV": 0.57, "neighbours_there_Å": "O 2.31, O 2.35, O 2.50, O 2.52", "guest_moves_Å": 3.7, "film's_largest_move_Å": 2.0, "lesser_sites_passed": 4}, {"top_eV": 1.03, "neighbours_at_the_top_Å": "O 2.17, O 2.27, O 2.43", "next_site_eV": 0.47, "neighbours_there_Å": "O 2.06, O 2.17, O 2.32, Ca 3.30", "guest_moves_Å": 1.9, "film's_largest_move_Å": 1.3, "lesser_sites_passed": 1}], "film's_bonds_changed_at_the_end": {"broken": {"Ca–O": 8}, "made": {"Ca–O": 9, "Mg–O": 1}}, "lasting_change_in_the_film_eV": -1.05}}, "cell 2": {"search": "18 paths that a learned potential proposed, 526 pulls (56 of them drawing together atoms of the film that had lost a bond) and 14 bands met 268 sites and 87 converged saddles, in 27,007 force calls, of which the last 7,453 gained little or nothing. It had gone on from a lower site that was found after it first ended.", "barrier_eV": {"r²SCAN": 4.05, "r²SCAN+rVV10": 4.06, "PBEsol": 3.61, "HSE06": 4.03, "DD-PBE0": 4.14}, "r²SCAN": {"lowest_site": {"film's_bonds_changed": {"broken": {"Ca–O": 21, "Mg–O": 12, "Si–O": 5}, "made": {"Ca–O": 20, "Mg–O": 15, "Si–O": 4}}, "neighbours_Å": "O 2.06, O 2.07, O 2.17, Mg 3.06, Ca 3.35", "guest's_Bader_charge_e": 1.42, "cell's_moment_μB": 0, "highest_filled_level": {"over_the_film's_valence_edge_eV": 0.16, "share_on_the_guest": 0.38}, "film's_strain_energy_eV": 3.05, "atoms_within_3.6_Å_of_the_guest_xyz": "O 1.02 -1.06 -1.43; O -1.41 0.77 -1.30; O -1.22 -1.76 0.33; Mg -1.89 1.70 1.69; O 1.02 2.36 -1.69; O 1.70 2.42 0.86; O -2.95 0.13 1.15; Si -2.75 -1.41 0.80; O 1.98 -1.64 2.05; Mg -0.98 2.81 -1.46; Ca 3.03 0.60 1.31; Si 2.43 -0.69 -2.23; O -0.34 1.63 2.95; O -1.31 3.15 0.46; Si -1.93 0.65 -2.85"}, "highest_top": {"distance_from_the_lowest_site_Å": 5.1, "film's_bonds_changed_since_then": {"broken": {"Ca–O": 10, "Mg–O": 1}, "made": {"Ca–O": 9, "Mg–O": 1}}, "neighbours_Å": "O 2.10, O 2.11, O 2.50", "guest's_Bader_charge_e": 1.5, "cell's_moment_μB": 0, "highest_filled_level": {"over_the_film's_valence_edge_eV": -0.36, "share_on_the_guest": 0.25}, "lowest_empty_level": {"over_the_film's_valence_edge_eV": 2.52, "share_on_the_guest": 0.58}, "film's_strain_energy_eV": 3.66, "atoms_within_3.6_Å_of_the_guest_xyz": "O 0.60 -1.47 -1.36; O 1.34 1.53 -0.59; O -1.64 -1.29 1.38; O -0.86 2.71 0.18; O 0.76 -2.06 2.09; Si -0.72 -2.59 1.61; Si 0.62 3.05 -0.45; Ca -3.13 -0.59 -0.29; Si 0.88 -3.05 -0.99; O -0.28 -3.35 0.16; Si 2.98 1.28 -1.00; O 3.58 0.13 -0.09"}, "hops": [{"top_eV": 3.86, "neighbours_at_the_top_Å": "O 2.17, O 2.27, O 2.28, O 2.48, Ca 3.12", "next_site_eV": 3.46, "neighbours_there_Å": "O 2.05, O 2.14, O 2.32, Ca 2.99", "guest_moves_Å": 4.5, "film's_largest_move_Å": 2.4, "lesser_sites_passed": 1}, {"top_eV": 4.05, "neighbours_at_the_top_Å": "O 2.10, O 2.11, O 2.50", "next_site_eV": 0.95, "neighbours_there_Å": "O 2.16, O 2.34, O 2.36, O 2.41, O 2.63, Ca 3.40", "guest_moves_Å": 3.5, "film's_largest_move_Å": 2.3}, {"top_eV": 1.8, "neighbours_at_the_top_Å": "O 2.09, O 2.24", "next_site_eV": 0.02, "neighbours_there_Å": "O 2.20, O 2.21, O 2.22, Ca 3.40", "guest_moves_Å": 2.6, "film's_largest_move_Å": 3.2, "lesser_sites_passed": 3}, {"top_eV": 0.67, "top_is": "the highest point of a pull or a band, as no saddle converged", "neighbours_at_the_top_Å": "O 2.16, O 2.19, O 2.58, Ca 3.12", "next_site_eV": 0.23, "neighbours_there_Å": "O 2.13, O 2.18, O 2.35, Ca 3.46", "guest_moves_Å": 0.7, "film's_largest_move_Å": 0.8}, {"top_eV": 3.04, "neighbours_at_the_top_Å": "O 2.10, O 2.11, O 2.59, Ca 2.92", "next_site_eV": 2.78, "neighbours_there_Å": "O 2.06, O 2.10, O 2.17, Ca 2.97", "guest_moves_Å": 3.0, "film's_largest_move_Å": 1.2}], "film's_bonds_changed_at_the_end": {"broken": {"Ca–O": 8, "Mg–O": 3}, "made": {"Ca–O": 9, "Mg–O": 6}}}}}, "run_times": ["further relaxations at one charge, in r²SCAN at the searches' cutoff, in our DFT code, 2 runs (111 atoms): 67 to 81 s each on one H100.", "a stretch of the search for hops, in r²SCAN at the searches' cutoff, in our DFT code, 6 runs (111 atoms): 300 to 1,358 s each on one H100.", "searches for saddles and their ends with a learned potential, and not DFT, 6 runs (111 atoms): 430 to 610 s each on one shared H100.", "saddles from proposed paths, in r²SCAN at the searches' cutoff, in our DFT code, 3 runs (111 atoms): 100 to 207 s each on one H100.", "bands that could complete a lower chain, in r²SCAN at the searches' cutoff, in our DFT code (111 atoms): 33 s on one H100.", "single points in r²SCAN, with the search for lower states, in our DFT code, 9 runs (110 to 111 atoms): 126 to 445 s each on 8 vCPUs (AMD EPYC 9755).", "single points in r²SCAN, then r²SCAN+rVV10, then PBEsol, with the search for lower states, in our DFT code, 5 runs (111 atoms): 96 to 125 s each on 8 vCPUs (AMD EPYC 9755).", "single points in HSE06, then DD-PBE0, with the search for lower states, in our DFT code, 5 runs (111 atoms): 16 to 21 s each on one H100.", "relaxations of the film with the guest taken out, in r²SCAN at the searches' cutoff, in our DFT code, 3 runs (110 atoms): 169 to 442 s each on 4 vCPUs (AMD EPYC 9755)."]}